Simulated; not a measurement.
{"title": "Selective deposition: H₂ [hydrogen] on what Mo(NtBu)₂(NMe₂)₂ [bis(tert-butylimido)bis(dimethylamido)molybdenum] leaves on amorphous SiO₂ with 4.1 OH per nm²", "notation": "A star marks what is bound to the surface. NtBu is tert-butylimido and NMe₂ is dimethylamido. Where an atom is called the face's, it may be the fragment's.", "series": [{"series": "Selective deposition: H₂ [hydrogen] on what Mo(NtBu)₂(NMe₂)₂ [bis(tert-butylimido)bis(dimethylamido)molybdenum] leaves on each surface", "what_changes": "the surface"}, {"series": "Selective deposition: H₂ [hydrogen] on what each precursor leaves on amorphous SiO₂ with 4.1 OH per nm²", "what_changes": "the precursor"}, {"series": "Selective deposition: each co-reactant on what Mo(NtBu)₂(NMe₂)₂ [bis(tert-butylimido)bis(dimethylamido)molybdenum] leaves on amorphous SiO₂ with 4.1 OH per nm²", "what_changes": "the co-reactant"}], "method": {"slab": "The slab was cut from a glass that the learned potential PET-MAD-S 1.6 quenched from the melt, and that r²SCAN+rVV10 relaxed to zero stress. Its lower part is held, and the cut bonds there are capped with H or OH. That potential chose which silanols to condense, and annealed the top, and r²SCAN+rVV10 then chose among several forms. It carries the product of the fastest first reaction that was found, O–H* + Mo(NtBu)₂(NMe₂)₂ → O–Mo(NtBu)₂(NMe₂)* + HNMe₂. For this record DFT relaxed all but the 34 held atoms of the slab's 138 (MoSi₂₉C₁₀H₃₅N₃O₆₀), in a periodic cell of 12.05 by 12.04 Å at 91° (1.45 nm²) that is 30 Å high.", "dft": "Plane-wave PAW DFT, with a cutoff of 540 eV (around which the plane waves fade out), the Γ point alone, Gaussian smearing of 0.01 eV and a dipole correction. Each gas is one molecule in a box, at the same cutoff. Structures were converged on r²SCAN+rVV10's own forces, to 0.03 eV/Å unless a doubt says otherwise, by our optimiser, in which a learned potential only chooses the next point. Each energy is then a single point with a search for lower electronic states, magnetic ones included. The values in HSE06-D3(BJ), optB88-vdW, rev-vdW-DF2 and ωB97M-V are such single points on r²SCAN+rVV10's structures, and not those methods' own minima or saddles.", "search_for_poses": "The bound state is the lowest unreacted one that the searches for reactions met, so only places near the reacting sites were tried.", "search_for_reactions": "The sorts of reaction were chosen by rule, from the molecule's groups and the face's sites. Each was searched with the potential PET-MAD (PET-MAD-S 1.6, learned from r²SCAN without spin), with D3(BJ) added, from many docked starts at a few sites of each kind, by climbing from half-made bonds and by driving them. A second search with a learned potential proposed further paths. DFT followed the likeliest paths of the likeliest sorts, going by their tops and by how firmly their products are held. A product is its own path's, and a lower one may lie at another site. A saddle has a negative curvature in DFT, and was followed down on both sides. No barrier was searched for between the gas, the bound state and a path's own start. A lower path, or another reaction altogether, may exist.", "warnings": "The optimiser's points go through the program's interface for dynamics, which can warn of a trajectory's energy whenever the search jumps to an unrelated structure. A real change of electronic state at a given structure shows against its single point, and is then listed as a doubt.", "states": "All of these are r²SCAN+rVV10's, unless a key names another method. An atom's number is its place in the cell, and a bonded neighbour is any atom within about 1.3 times the sum of the covalent radii, which at a saddle can be a mere contact. Energies count from the surface before the step, with any arriving gas far away. An imaginary wavenumber is from DFT's curvature along a direction that the optimiser's model gave, so its size is a lower limit. A slab's gap and edges are those of the whole thin slab at its k-points, surface states and underside included, so they aren't the material's own. Where a molecule has no bound empty level, its LUMO is a state of its box. The dipole is the whole cell's, and is positive where its positive end is on top. Lists of vibrations hold the other atoms still, and so can give a smaller imaginary one. Positions are those of the molecule and the atoms that hold it, with the vacuum along +z."}, "known_errors": ["This method's transition states missed our check against measurements: r²SCAN+rVV10 put 18 of 19, mostly of small molecules on silicon and metals, lower against the gas than experiments do, and was off by 0.38 eV on average (76% of their mean size, or 3.7 decades in a rate at 250 °C), and rev-vdW-DF2 by 0.30 eV (59%). A second check judged r²SCAN+rVV10's mean errors by pass marks that we fixed beforehand. Its measurements are mostly of small molecules, and its desorptions mostly of weakly bound ones, near 200 K. The 55 free-energy barriers to desorption from metals were 22% off, mostly too high, which passes, but is no better than guessing one value for all (rev-vdW-DF2 was 30% off, mostly too low, and misses). Without Au and Ag r²SCAN+rVV10's error is 32%, which would miss. The 31 on bare oxides and graphite were 18% off, which passes (rev-vdW-DF2 was 29% off, and misses). The 20 prefactors of desorption were 1.5 decades off, mostly too high, which only just passes, but is no better than guessing one value for all. The 16 free-energy barriers to a first reaction on metals were 26% off, mostly too low, which misses (rev-vdW-DF2 was 26% off, mostly too low, and misses). The 14 free-energy barriers to a layer's decomposition on metals were 51% off, mostly too high, which misses, and is no better than guessing one value for all (rev-vdW-DF2 was 50% off, and misses). The worst was four times too high, in a perfect layer that left its fragments no free site, and 3 more layers gave no value. The 10 chances that a precursor reacts at a collision were 4.2 decades off, too high in 8, which misses, and is no better than guessing one value for all (rev-vdW-DF2 was 4.0 decades off, too high in 8, and misses). About half of those references are our estimates from the dose that saturates a face, whereas the calculation is for its best site. The 12 chances that H₂ or CH₄ reacts at a collision with a metal were 1.6 decades off, too high in 12, which passes (rev-vdW-DF2 was 1.0 decades off, too high in 10, and passes). The 43 full layers' densities were 27% off, which misses. On metals the outcome was right for 42 of 43 molecules that react on heating, and 18 of 27 that leave whole, which misses. Another 5 of its slowest cases hadn't ended. No rate was checked for a precursor of Mo, Ru or Hf, on a native oxide, or for any precursor on a layer.", "In r²SCAN+rVV10, 39 bound states moved by 0.02 eV on average (1% of the binding), and by 0.2 eV at most. The tops of 34 fastest reactions moved by 0.11 eV (11% of the barrier): four were lower by 0.1 to 0.5 eV, and three were higher, the worst by 0.8 and 1.2 eV. Once a slower reaction's top fell by 0.5 eV, which made it the fastest. Both searches share their potentials and their rules for sites, so they can miss the same path.", "Outside the rates, energies are electronic ones, extrapolated to no smearing, with no zero-point, thermal or entropy terms and no spin–orbit coupling. They hold for this slab and coverage, and the slab's size wasn't varied for this case.", "The face is one ideal slab, without steps, defects or impurities other than any that its description names, and it carries one such molecule in each cell.", "These are calculated steps on ideal slabs, and no forecast of whether or where a film grows, even where the methods agree. A rule that we built on such steps called 22 of 50 published cases of selective deposition rightly (44%), where always saying “no selectivity” gets 25.", "The SiO₂ slab isn't in its lowest form. The values here count from the slab as it was prepared, unless they say otherwise."], "doubts": ["This is one patch of 1.5 nm² of one glass, whose sites differ from each other and from other patches'. It has strained small rings, and hollows about 5 Å deep."], "binding": {"value": {"quantity": "adsorption energy, which is negative where it binds. With its sign turned it's the barrier to desorption, if none lies in the way of adsorption", "eV": {"r²SCAN+rVV10": -0.06, "HSE06-D3(BJ)": -0.09, "optB88-vdW": -0.1, "rev-vdW-DF2": -0.07, "ωB97M-V": -0.08}, "agreement": "The slab's 5 methods with dispersion agree on the sign, and span 0.04 eV, about a value near zero."}, "held_by": "no bond or hydrogen bond, going by distances", "shortest_distances_Å": {"its H to the face's Si": 3.31}, "states": {"the surface alone": {"bonded_neighbours_Å": {"Si72": "O94 1.60, O70 1.63, O96 1.63, O60 1.64", "O94": "H95 0.97, Si72 1.60"}, "bader_charges_e": {"Si72": 3.34, "O94": -1.48}, "gap_eV": {"r²SCAN+rVV10": 3.62, "HSE06-D3(BJ)": 4.51}, "band_edges_from_the_vacuum_eV": {"r²SCAN+rVV10": {"highest_filled": -5.68, "lowest_empty": -2.06}, "HSE06-D3(BJ)": {"highest_filled": -6.25, "lowest_empty": -1.74}}, "dipole_e_Å": 0.12}, "the free molecule": {"bonded_neighbours_Å": {"H139": "H140 0.74"}, "bader_charges_e": {"H139": 0.0}, "homo_lumo_gap_eV": {"r²SCAN+rVV10": 10.91, "HSE06-D3(BJ)": 11.49}}, "the bound molecule": {"bonded_neighbours_Å": {"Si72": "O94 1.60, O70 1.63, O96 1.63, O60 1.64", "O94": "H95 0.97, Si72 1.60", "H139": "H140 0.74"}, "bader_charges_e": {"Si72": 3.34, "O94": -1.48, "H139": 0.01, "sum over the atoms from the gas": 0.0}, "gap_eV": {"r²SCAN+rVV10": 3.64, "HSE06-D3(BJ)": 4.53}, "dipole_e_Å": 0.11}}, "vibrations": {"method": "r²SCAN+rVV10, harmonic, with imaginary wavenumbers written as negative", "moving_atoms": "H2", "zero_point_energy_less_the_reactants_eV": 0.05, "wavenumbers_per_cm": [4387, 256, 194, 161, 100, 87]}, "positions_Å": "O60 7.92 6.04 13.16; O70 9.70 7.19 14.70; Si72 8.24 6.46 14.71; O94 7.11 7.38 15.38; H95 7.01 8.31 15.13; O96 8.37 5.12 15.63; H139 8.95 8.05 17.53; H140 9.65 8.18 17.74"}, "reactions": [{"sort": "transfer of its hydrogen to the fragment's NMe₂", "equation": "Mo(NtBu)₂(NMe₂)* + H₂ → MoH(NtBu)₂* + HNMe₂", "reacting_bonds": {"where_the_path's_search_began": "at the grafted Mo, with the molecule's hydrogen going straight to the NMe₂", "bonds_to_form": ["H140–N131", "Mo101–H139"], "bonds_to_break": ["H139–H140"], "bonds_free_to_break_or_stay": ["Mo101–N131"]}, "outcome": "One saddle was found on the path.", "values": [{"quantity": "barrier, from the bound molecule to the highest saddle", "eV": {"r²SCAN+rVV10": 1.22, "HSE06-D3(BJ)": 1.25, "optB88-vdW": 1.3, "rev-vdW-DF2": 1.27, "ωB97M-V": 1.34}, "agreement": "The slab's 5 methods with dispersion span 0.12 eV, or 10% of r²SCAN+rVV10's value."}, {"quantity": "energy of the highest saddle, from the reactants apart", "eV": {"r²SCAN+rVV10": 1.17, "HSE06-D3(BJ)": 1.16, "optB88-vdW": 1.2, "rev-vdW-DF2": 1.2, "ωB97M-V": 1.26}, "agreement": "The slab's 5 methods with dispersion agree on the sign, and span 0.10 eV, or 9% of r²SCAN+rVV10's value."}, {"quantity": "reaction energy with all the products on the surface, from the reactants apart", "eV": {"r²SCAN+rVV10": -0.18, "HSE06-D3(BJ)": -0.26, "optB88-vdW": -0.14, "rev-vdW-DF2": -0.05, "ωB97M-V": -0.44}, "agreement": "The slab's 5 methods with dispersion agree on the sign, and span 0.39 eV, or 217% of r²SCAN+rVV10's value."}, {"quantity": "reaction energy with the by-product in the gas, from the reactants apart", "eV": {"r²SCAN+rVV10": 0.88, "HSE06-D3(BJ)": 0.7, "optB88-vdW": 0.93, "rev-vdW-DF2": 0.88, "ωB97M-V": 0.62}, "agreement": "The slab's 5 methods with dispersion agree on the sign, and span 0.31 eV, or 35% of r²SCAN+rVV10's value."}, {"quantity": "desorption energy of the by-product, which includes the surface's relaxation afterwards, with no barrier searched for", "eV": {"r²SCAN+rVV10": 1.06, "HSE06-D3(BJ)": 0.96, "optB88-vdW": 1.07, "rev-vdW-DF2": 0.93, "ωB97M-V": 1.06}, "agreement": "The slab's 5 methods with dispersion agree on the sign, and span 0.14 eV, or 13% of r²SCAN+rVV10's value."}], "states": [{"state": "the path's start", "is": "a minimum", "energy_eV": -0.05, "lengths_Å": {"H140–N131": 3.49, "Mo101–H139": 3.43, "H139–H140": 0.74, "Mo101–N131": 1.94}, "bonded_neighbours_Å": {"Mo101": "N120 1.73, N106 1.77, N131 1.94, O100 1.97", "N131": "C130 1.45, C132 1.46, Mo101 1.94", "H139": "H140 0.74", "H140": "H139 0.74"}, "bader_charges_e": {"Mo101": 2.31, "N131": -1.17, "H139": 0.01, "H140": -0.01, "sum over the atoms from the gas": 0.0}, "gap_eV": {"r²SCAN+rVV10": 3.66, "HSE06-D3(BJ)": 4.55}, "dipole_e_Å": 0.08}, {"state": "the saddle", "is": "a saddle", "energy_eV": 1.17, "lengths_Å": {"H140–N131": 1.46, "Mo101–H139": 1.89, "H139–H140": 0.97, "Mo101–N131": 2.13}, "angles_deg": {"H139–H140–N131": 154, "Mo101–N131–H140": 59, "H140–H139–Mo101": 73, "N131–Mo101–H139": 72}, "imaginary_wavenumber_per_cm": 1146, "bonded_neighbours_Å": {"Mo101": "N120 1.73, N106 1.76, N131 2.13, H140 1.86, H139 1.89, O100 2.00", "N131": "C132 1.46, C130 1.46, Mo101 2.13", "H139": "H140 0.97, Mo101 1.89", "H140": "H139 0.97, Mo101 1.86"}, "bader_charges_e": {"Mo101": 2.29, "N131": -1.19, "H139": -0.27, "H140": 0.22}, "gap_eV": {"r²SCAN+rVV10": 2.85, "HSE06-D3(BJ)": 3.77}, "dipole_e_Å": 0.12}, {"state": "the path's end", "is": "a minimum", "energy_eV": -0.18, "lengths_Å": {"H140–N131": 1.01, "Mo101–H139": 1.72, "H139–H140": 2.05, "Mo101–N131": 2.33}, "bonded_neighbours_Å": {"Mo101": "H139 1.72, N120 1.73, N106 1.76, N131 2.33, O100 2.07", "N131": "H140 1.01, C130 1.47, C132 1.47, Mo101 2.33", "H139": "Mo101 1.72", "H140": "N131 1.01"}, "bader_charges_e": {"Mo101": 2.14, "N131": -1.09, "H139": -0.34, "H140": 0.39}, "gap_eV": {"r²SCAN+rVV10": 4.14, "HSE06-D3(BJ)": 5.09}, "dipole_e_Å": 0.11}, {"state": "the surface after the step", "is": "a minimum", "lengths_Å": {"Mo101–H139": 1.71}, "bonded_neighbours_Å": {"Mo101": "H139 1.71, N120 1.72, N106 1.76, O100 1.96", "H139": "Mo101 1.71"}, "bader_charges_e": {"Mo101": 2.12, "H139": -0.32}, "gap_eV": {"r²SCAN+rVV10": 3.47, "HSE06-D3(BJ)": 4.44}, "band_edges_from_the_vacuum_eV": {"r²SCAN+rVV10": {"highest_filled": -6.64, "lowest_empty": -3.17}, "HSE06-D3(BJ)": {"highest_filled": -7.23, "lowest_empty": -2.79}}, "dipole_e_Å": -0.35}, {"state": "the leaving gas", "is": "a molecule of C₂H₇N", "lengths_Å": {"H140–N131": 1.01}, "bonded_neighbours_Å": {"N131": "H140 1.01, C130 1.45, C132 1.45", "H140": "N131 1.01"}, "bader_charges_e": {"N131": -1.03, "H140": 0.34}, "homo_lumo_gap_eV": {"r²SCAN+rVV10": 5.15, "HSE06-D3(BJ)": 5.6}}], "vibrations_at_its_top": {"method": "r²SCAN+rVV10, harmonic, with imaginary wavenumbers written as negative", "moving_atoms": "C2H8MoN", "zero_point_energy_less_the_reactants_eV": 0.11, "wavenumbers_per_cm": [3110, 3069, 3043, 3026, 2947, 2942, 1926, 1848, 1509, 1492, 1479, 1466, 1459, 1436, 1279, 1262, 1156, 1143, 1094, 1067, 1052, 932, 606, 522, 408, 377, 309, 253, 216, 202, 178, 136, 109, 99, 52, -1150]}, "positions_Å": {"the saddle": "O100 11.21 5.27 15.81; Mo101 12.21 4.42 17.34; N106 13.16 3.08 16.69; N120 13.27 5.71 17.80; C130 9.82 2.54 18.47; N131 10.32 3.87 18.16; C132 9.47 4.94 18.67; H133 10.52 1.78 18.15; H134 8.87 2.37 17.95; H135 9.64 2.42 19.55; H136 9.85 5.92 18.36; H137 9.40 4.93 19.76; H138 8.46 4.85 18.26; H139 12.51 3.75 19.07; H140 11.55 3.80 18.96", "the surface after the step": "O100 11.27 5.27 15.81; Mo101 12.51 4.48 17.11; N106 13.35 3.02 16.62; N120 13.62 5.61 17.78; H139 11.83 3.93 18.57"}}, {"sort": "transfer of its hydrogen to the fragment's NtBu", "equation": "Mo(NtBu)₂(NMe₂)* + H₂ → MoH(NtBu)(NHtBu)(NMe₂)*", "reacting_bonds": {"where_the_path's_search_began": "at the grafted Mo, with the molecule's hydrogen going straight to the NtBu", "bonds_to_form": ["H140–N120", "Mo101–H139"], "bonds_to_break": ["H139–H140"]}, "outcome": "One saddle was found on the path. The product has a lower form, which DFT relaxed from another start, and the way to it wasn't calculated. The reaction energy is that form's.", "values": [{"quantity": "barrier, from the bound molecule to the highest saddle", "eV": {"r²SCAN+rVV10": 1.43, "HSE06-D3(BJ)": 1.47, "optB88-vdW": 1.52, "rev-vdW-DF2": 1.43, "ωB97M-V": 1.69}, "agreement": "The slab's 5 methods with dispersion span 0.26 eV, or 18% of r²SCAN+rVV10's value."}, {"quantity": "energy of the highest saddle, from the reactants apart", "eV": {"r²SCAN+rVV10": 1.37, "HSE06-D3(BJ)": 1.38, "optB88-vdW": 1.42, "rev-vdW-DF2": 1.36, "ωB97M-V": 1.6}, "agreement": "The slab's 5 methods with dispersion agree on the sign, and span 0.24 eV, or 18% of r²SCAN+rVV10's value."}, {"quantity": "reaction energy with all the products on the surface, from the reactants apart", "eV": {"r²SCAN+rVV10": 0.03, "HSE06-D3(BJ)": 0.02, "optB88-vdW": 0.13, "rev-vdW-DF2": 0.17, "ωB97M-V": -0.07}, "agreement": "The slab's 5 methods with dispersion disagree on the sign, and span 0.24 eV."}], "states": [{"state": "the saddle", "is": "a saddle", "energy_eV": 1.37, "lengths_Å": {"H140–N120": 1.28, "Mo101–H139": 2.23, "H139–H140": 1.08}, "angles_deg": {"H139–H140–N120": 148, "H140–H139–Mo101": 65}, "imaginary_wavenumber_per_cm": 1304, "bonded_neighbours_Å": {"Mo101": "N106 1.72, N120 1.81, N131 2.00, O100 1.93, H140 2.03", "N120": "H140 1.28, C117 1.45, Mo101 1.81", "H139": "none", "H140": "N120 1.28, Mo101 2.03"}, "bader_charges_e": {"Mo101": 2.36, "N120": -1.16, "H139": -0.45, "H140": 0.33, "sum over the atoms from the gas": -0.11}, "gap_eV": {"r²SCAN+rVV10": 3.08, "HSE06-D3(BJ)": 3.89}, "dipole_e_Å": 0.22}, {"state": "the settled product", "bonded_neighbours_Å": {"Mo101": "H139 1.70, N106 1.72, N120 1.93, N131 1.99, O100 2.07", "N120": "H140 1.01, C117 1.48, Mo101 1.93", "H139": "Mo101 1.70", "H140": "N120 1.01"}, "bader_charges_e": {"Mo101": 2.22, "N120": -1.15, "H139": -0.31, "H140": 0.38}, "gap_eV": {"r²SCAN+rVV10": 3.16, "HSE06-D3(BJ)": 4.06}, "dipole_e_Å": 0.22}]}], "rates": {"about": "Rates are by transition-state theory, from each named method's energies on r²SCAN+rVV10's structures, with a value for each temperature. The spread is the range of the methods' logarithms. rev-vdW-DF2 and optB88-vdW are close kin, so their agreement shows little. Gases are ideal, with their translation, rigid rotation, symmetry number and spin. Calculated vibrations are r²SCAN+rVV10's harmonic ones, of the whole molecule and of the surface's light atoms that it engages. A small imaginary one counts as real, and any under 50 cm⁻¹ is raised to that. Estimated vibrations come from a rule of ours, which turns a gas's rigid motions into soft vibrations and is fitted to calculated ones, so their prefactors are only typical ones. On 919 calculated states, most of them outside that fit, it misses the free energy's thermal part by 12% on average (about 13-fold in a rate at 280 °C), and by far more with bulky ligands, so it's shifted to match a like calculated state where there is one. Where H₂ meets a precursor's fragment, the estimate for a top or an added product is instead the median of the like calculated ones, which misses those by 7% on average. Every site is taken to cover 0.2 nm², to match the calculated one, to ignore its neighbours and to trap each molecule that strikes it while it's empty. Desorption follows from that by detailed balance. “At once” marks a constant over kT/h, about 10¹³ s⁻¹, where this theory fails and no spread is given. A reaction's rate is how fast an unreacted site is converted for good, if that were its only reaction. A product can fall back until its by-product leaves, or until a further step uses it up, which is assumed to take a second. Only the time that a site spends unreacted is counted, so a rate can exceed that step's. The rate includes the wait for a molecule, so it can't exceed the collisions, and methods that all reach that limit may still differ on the barrier. Tunnelling, other conformers and a weakly bound molecule's free gliding are left out, so the spread isn't the whole error. These are single steps on an ideal face, and not rates of growth.", "celsius": [150, 250, 350, 450], "gas_pressure_Pa": 10, "log10_collisions_with_a_site_per_second": [5.3, 5.2, 5.2, 5.1], "the_whole_molecule": {"vibrations": "calculated", "entropy_of_adsorption_J_per_mol_K_at_250_C_and_1_bar": -67, "desorption": {"log10_prefactor_per_second_at_250_C": 12.5, "arrhenius_activation_energy_eV_at_250_C": {"optB88-vdW": 0.01}, "log10_rate_constant_per_second": {"r²SCAN+rVV10": [12.9, 12.8, 12.8, 12.7], "rev-vdW-DF2": [12.8, 12.7, 12.7, 12.6], "optB88-vdW": [12.4, 12.4, 12.4, 12.4], "HSE06-D3(BJ)": [12.5, 12.5, 12.5, 12.5], "ωB97M-V": [12.6, 12.6, 12.6, 12.5], "spread": [0.5, 0.4, 0.4, 0.3]}}, "log10_share_of_sites_taken_if_it_did_not_react": {"r²SCAN+rVV10": [-7.6, -7.6, -7.6, -7.6], "rev-vdW-DF2": [-7.5, -7.5, -7.5, -7.5], "optB88-vdW": [-7.1, -7.2, -7.2, -7.2], "HSE06-D3(BJ)": [-7.2, -7.3, -7.3, -7.3], "ωB97M-V": [-7.3, -7.4, -7.4, -7.4], "spread": [0.5, 0.4, 0.4, 0.4]}}, "reactions": [{"equation": "Mo(NtBu)₂(NMe₂)* + H₂ → MoH(NtBu)₂* + HNMe₂", "vibrations": "calculated", "over_its_transition_state_from_the_bound_molecule": {"log10_prefactor_per_second_at_250_C": 10.2, "arrhenius_activation_energy_eV_at_250_C": {"r²SCAN+rVV10": 1.2, "rev-vdW-DF2": 1.25, "optB88-vdW": 1.28, "HSE06-D3(BJ)": 1.23, "ωB97M-V": 1.32}, "log10_rate_constant_per_second": {"r²SCAN+rVV10": [-4.1, -1.4, 0.5, 1.8], "rev-vdW-DF2": [-4.6, -1.8, 0.1, 1.5], "optB88-vdW": [-5.0, -2.1, -0.1, 1.3], "HSE06-D3(BJ)": [-4.4, -1.6, 0.3, 1.6], "ωB97M-V": [-5.5, -2.5, -0.5, 1.0], "spread": [1.4, 1.1, 1.0, 0.8]}}, "log10_reverse_rate_constant_per_second": {"r²SCAN+rVV10": [-0.5, 2.2, 4.0, 5.3], "rev-vdW-DF2": [0.6, 3.1, 4.8, 6.0], "optB88-vdW": [-0.4, 2.2, 4.1, 5.4], "HSE06-D3(BJ)": [-1.4, 1.5, 3.4, 4.9], "ωB97M-V": [-4.7, -1.2, 1.2, 2.9], "spread": [5.3, 4.3, 3.6, 3.1]}, "desorption_of_its_by_product": {"log10_prefactor_per_second_at_250_C": 17.4, "arrhenius_activation_energy_eV_at_250_C": {"r²SCAN+rVV10": 0.9, "rev-vdW-DF2": 0.77, "optB88-vdW": 0.91, "HSE06-D3(BJ)": 0.8, "ωB97M-V": 0.9}, "log10_rate_constant_per_second": {"r²SCAN+rVV10": [6.6, 8.7, 10.1, 11.1], "rev-vdW-DF2": [8.2, 10.0, 11.2, 12.0], "optB88-vdW": [6.6, 8.7, 10.0, 11.0], "HSE06-D3(BJ)": [7.9, 9.7, 10.9, 11.8], "ωB97M-V": [6.6, 8.7, 10.1, 11.1], "spread": [1.6, 1.3, 1.2, 1.0]}}, "log10_chance_that_a_colliding_molecule_reacts_before_it_leaves": {"r²SCAN+rVV10": [-17.0, -14.2, -12.3, -10.9], "rev-vdW-DF2": [-17.4, -14.5, -12.5, -11.1], "optB88-vdW": [-17.4, -14.5, -12.5, -11.1], "HSE06-D3(BJ)": [-16.9, -14.1, -12.2, -10.8], "ωB97M-V": [-18.1, -15.1, -13.0, -11.5], "spread": [1.2, 1.0, 0.8, 0.7]}, "log10_rate_per_site_per_second_if_it_were_the_only_reaction": {"r²SCAN+rVV10": [-11.7, -9.0, -7.1, -5.7], "rev-vdW-DF2": [-12.1, -9.3, -7.4, -6.0], "optB88-vdW": [-12.1, -9.3, -7.4, -6.0], "HSE06-D3(BJ)": [-11.7, -8.9, -7.0, -5.7], "ωB97M-V": [-12.9, -9.9, -7.9, -6.4], "spread": [1.2, 1.0, 0.9, 0.7]}}, {"equation": "Mo(NtBu)₂(NMe₂)* + H₂ → MoH(NtBu)(NHtBu)(NMe₂)*", "note": "By r²SCAN+rVV10 at 250 °C its product mostly falls back, so its rate rests on the assumed further step, and would be higher if that is quicker.", "vibrations": "calculated and estimated", "over_its_transition_state_from_the_bound_molecule": {"log10_prefactor_per_second_at_250_C": 10.1, "log10_rate_constant_per_second": {"r²SCAN+rVV10": [-6.6, -3.4, -1.3, 0.3], "rev-vdW-DF2": [-6.7, -3.5, -1.3, 0.2], "optB88-vdW": [-7.8, -4.4, -2.1, -0.4], "HSE06-D3(BJ)": [-7.1, -3.8, -1.6, 0.0], "ωB97M-V": [-9.7, -5.9, -3.4, -1.5], "spread": [3.1, 2.5, 2.1, 1.8]}}, "log10_rate_per_site_per_second_if_it_were_the_only_reaction": {"r²SCAN+rVV10": [-14.3, -12.7, -12.4, -12.2], "rev-vdW-DF2": [-14.8, -14.0, -13.5, -13.1], "optB88-vdW": [-15.0, -13.6, -13.2, -12.9], "HSE06-D3(BJ)": [-14.4, -12.6, -12.3, -12.1], "ωB97M-V": [-17.1, -13.3, -11.6, -11.4], "spread": [2.8, 1.4, 1.9, 1.7]}}]}, "notes_on_the_results": {"doubts": ["The fragment is taken as given. By r²SCAN+rVV10 at 250 °C and 10 Pa it forms at 10^4.1 s⁻¹ for each site."]}, "run_times": ["r²SCAN+rVV10 relaxation, with the learned potential PET-MAD choosing the steps, 11 runs (130 to 140 atoms): 73 to 284 s each on 16 vCPUs (AMD EPYC, Intel Xeon).", "r²SCAN+rVV10 single point, with a search for lower electronic states, 17 runs (130 to 140 atoms): 81 to 332 s each on 16 vCPUs (AMD EPYC, Intel Xeon).", "r²SCAN+rVV10 relaxation of a molecule in the DFT code, with the learned potential PET-MAD choosing the steps, 2 runs (2 to 10 atoms): 13 to 23 s each on 8 vCPUs (AMD EPYC).", "r²SCAN+rVV10 single point of a molecule in the DFT code, with a search for lower electronic states, 2 runs (2 to 10 atoms): 18 to 25 s each on 8 vCPUs (AMD EPYC).", "search for the step's paths with the learned potential PET-MAD and D3(BJ), 2 runs (140 atoms): 1,437 to 1,928 s each on 16 vCPUs (AMD EPYC).", "first guesses at the step's saddles with the learned potential PET-MAD and D3(BJ), 2 runs (140 atoms): 464 to 510 s each on 16 vCPUs (AMD EPYC).", "searches for saddles and their ends with a learned potential, and not DFT, 6 runs (140 atoms): 15 to 89 s each on one shared H100.", "turning groups about their bonds, with no energies, 2 runs: 2 s each on 4 vCPUs (AMD EPYC).", "checks of the proposed structures with the learned potential PET-MAD and D3(BJ), 2 runs (140 atoms): 311 to 323 s each on 8 vCPUs (AMD EPYC).", "r²SCAN+rVV10 search for saddles and their ends in the DFT code, with the learned potential PET-MAD choosing the steps, 2 runs (140 atoms): 585 to 845 s each on 32 vCPUs (AMD EPYC).", "anneals by molecular dynamics, and relaxations with a learned potential, and not DFT, 2 runs (130 to 140 atoms): 57 to 78 s each on one shared H100.", "rev-vdW-DF2 single point of a molecule in the DFT code, with a search for lower electronic states, 2 runs (2 to 10 atoms): 10 to 20 s each on 8 vCPUs (AMD EPYC).", "optB88-vdW single point of a molecule in the DFT code, with a search for lower electronic states, 2 runs (2 to 10 atoms): 10 to 21 s each on 8 vCPUs (AMD EPYC).", "HSE06-D3(BJ) single point of a molecule in the DFT code, with a search for lower electronic states, 2 runs (2 to 10 atoms): 9 to 25 s each on 8 vCPUs (AMD EPYC).", "ωB97M-V single point of a molecule in the DFT code, with a search for lower electronic states, 2 runs (2 to 10 atoms): 25 to 54 s each on 8 vCPUs (AMD EPYC).", "rev-vdW-DF2 single point, with a search for lower electronic states, 3 runs (138 to 140 atoms): 48 to 176 s each on 16 vCPUs (AMD EPYC, Intel Xeon).", "optB88-vdW single point, with a search for lower electronic states, 3 runs (138 to 140 atoms): 80 to 244 s each on 16 vCPUs (AMD EPYC, Intel Xeon).", "HSE06-D3(BJ) single point, with a search for lower electronic states (138 atoms): 16 s on one H100.", "ωB97M-V single point, with a search for lower electronic states (138 atoms): 36 s on one H100.", "rev-vdW-DF2 single points on 4 structures in the DFT code, with a search for lower electronic states (140 atoms): 521 s on 16 vCPUs (Intel Xeon).", "optB88-vdW single points on 4 structures in the DFT code, with a search for lower electronic states (140 atoms): 211 s on 16 vCPUs (AMD EPYC).", "HSE06-D3(BJ) single points on 4 structures in the DFT code, with a search for lower electronic states (140 atoms): 63 s on one H100.", "ωB97M-V single points on 4 structures in the DFT code, with a search for lower electronic states (140 atoms): 153 s on one H100.", "HSE06-D3(BJ) single point, with a search for lower electronic states, 2 runs (140 atoms): 232 to 395 s each on 16 vCPUs (AMD EPYC).", "ωB97M-V single point, with a search for lower electronic states, 2 runs (140 atoms): 1,563 to 1,677 s each on 16 vCPUs (AMD EPYC, Intel Xeon).", "rev-vdW-DF2 single points on 3 structures in the DFT code, with a search for lower electronic states (140 atoms): 125 s on 16 vCPUs (AMD EPYC).", "optB88-vdW single points on 3 structures in the DFT code, with a search for lower electronic states (140 atoms): 146 s on 16 vCPUs (AMD EPYC).", "HSE06-D3(BJ) single points on 3 structures in the DFT code, with a search for lower electronic states (140 atoms): 48 s on one H100.", "ωB97M-V single points on 3 structures in the DFT code, with a search for lower electronic states (140 atoms): 112 s on one H100.", "r²SCAN+rVV10 force constants by finite differences in the DFT code, 12 runs (130 to 140 atoms): 96 to 903 s each on 16 vCPUs (AMD EPYC, Intel Xeon).", "r²SCAN+rVV10 force constants by finite differences in the DFT code, 2 runs (2 to 10 atoms): 25 to 414 s each on 8 vCPUs (AMD EPYC, Intel Xeon)."]}